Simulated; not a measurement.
{"material": "amorphous Hf₅₇Zr₂₃Ta₁₅Si₅ oxide", "family": "amorphous high-κ oxides", "design": {"base": "Hf", "second": "Zr", "second_percent": 23, "third": "Si", "third_percent": 5, "fourth": "Ta", "fourth_percent": 15, "nitrogen": 0}, "nominal_atomic_percent": {"Hf": 18.54, "O": 67.48, "Si": 1.63, "Ta": 4.88, "Zr": 7.48}, "method": "One cell of this glass, which learned potentials quenched from the melt and DFT then relaxed. One cell's values scatter about the glass's. Springs kept the hot anions from pairing. So fast a quench leaves more disorder than a real glass has, and the composition may really crystallise or unmix. VASP then calculated the cells in r²SCAN+rVV10 at one k-point, without spin. A learned potential proposes how the ions follow a strain or a field, and directions in which it slides are pinned. That can leave one cell's modulus a fifth too high. The moduli are Voigt's averages, an upper bound. Neighbours are counted within 1.32 times the cation's usual distance to its three nearest anions, and their means are over the cations. The mean bond length averages each kind of bond's median. The formation energy is from the elements' crystals and molecules, with no correction. The electrons' responses are plain r²SCAN's. The spectrum is of independent electrons on a finer mesh, with the empty bands raised by HSE06's shift. Tauc's line is fitted where α is 30,000 to 200,000 per cm, and no gap is given where it ends well below the cells' lowest transitions. The index is at 633 nm, from ε∞ in a finite field, with that spectrum's dispersion.", "check_against_measurements": {"summary": "Against measurements on dense films and bulk glasses of oxides and oxynitrides, this method's mean error, and its root-mean-square error in a change, were: density 1% low and 5% (45 cases); Young's modulus 18% low and 21% (29 cases); index 1% high and 3% (34 cases); dielectric constant κ 3% low and 37% (76 cases); Tauc gap 13% low and 23% (31 cases, and 1 with no value). Over amorphous materials of all sorts, they were 1% high and 2% for 50 bond lengths, and 1% high and 13% for 53 coordination numbers. No formation energy or thermal conductivity was compared.", "properties": {"density": {"bar": "met", "least_change_taken_as_resolved": "12%"}, "Young's modulus": {"bar": "missed, with an error in a change of 21% (23% among films), against a bar of 11% and 64% for predicting no change", "least_change_taken_as_resolved": "26%"}, "refractive index": {"bar": "missed, with an error in a change of 4.1% among films, against a bar of 3.5% and 19% for predicting no change", "least_change_taken_as_resolved": "7%"}, "dielectric constant κ": {"bar": "missed, with an error in a change of 37% (45% among films), against a bar of 15% and 90% for predicting no change", "least_change_taken_as_resolved": "57%"}, "Tauc gap": {"bar": "missed, with an error in a change of 23%, against a bar of 9% and 39% for predicting no change", "least_change_taken_as_resolved": "26%"}, "mean bond length": {"bar": "missed, with an error in a change of 2.7% among films, against a bar of 2% and 22% for predicting no change", "least_change_taken_as_resolved": "4%"}, "mean coordination number": {"bar": "missed, with an error in a change of 13% (15% among films), against a bar of 10% and 69% for predicting no change", "least_change_taken_as_resolved": "17%"}}}, "atoms_in_the_cell": {"Hf": 18, "O": 67, "Si": 1, "Ta": 6, "Zr": 7}, "density_g_per_cm3": 8.373, "youngs_modulus_gpa": 142.386, "mean_coordination": 6.406, "mean_bond_length_angstrom": 2.092, "formation_energy_ev_per_atom": -3.566, "static_dielectric_constant": 20.641, "refractive_index": 2.137, "tauc_gap_ev": 5.11, "bulk_modulus_gpa": 120.279, "shear_modulus_gpa": 54.651, "electronic_dielectric_constant": 4.419, "hse06_gap_between_levels_at_gamma_ev": 5.008, "failures": [], "structure_from_the_learned_potential": {"cubic_cell_side_angstrom": 10.645, "positions_angstrom": {"Hf": [[5.737, 9.773, 0.471], [7.893, 5.812, 6.218], [4.696, 5.708, 0.355], [0.497, 5.256, 10.332], [8.857, 3.315, 8.908], [5.211, 9.844, 4.253], [5.52, 7.453, 8.566], [0.721, 9.635, 7.758], [1.35, 2.317, 8.35], [9.973, 4.171, 2.865], [6.008, 2.462, 5.361], [7.106, 7.728, 3.26], [2.894, 8.165, 4.962], [7.824, 1.524, 2.672], [2.259, 6.16, 7.696], [6.945, 0.808, 8.552], [2.757, 8.151, 10.461], [7.967, 6.355, 0.364]], "O": [[8.997, 4.576, 7.299], [6.294, 4.176, 6.565], [0.87, 4.402, 1.467], [5.294, 9.446, 8.426], [6.886, 2.918, 8.854], [6.872, 5.979, 4.415], [5.412, 1.51, 7.227], [1.015, 8.212, 3.941], [1.467, 8.99, 1.243], [1.614, 3.078, 6.355], [5.34, 0.943, 9.883], [7.68, 7.532, 9.121], [3.858, 1.352, 2.092], [6.713, 3.155, 1.471], [2.344, 3.345, 3.603], [6.283, 0.899, 4.085], [8.93, 0.34, 3.852], [5.908, 9.158, 2.433], [0.038, 2.994, 9.962], [9.203, 7.7, 3.669], [5.083, 4.042, 4.369], [10.168, 6.852, 0.723], [0.81, 5.524, 6.229], [7.57, 3.113, 3.95], [3.665, 9.928, 0.554], [8.073, 8.079, 1.443], [0.617, 0.589, 9.238], [3.735, 7.221, 6.705], [10.125, 10.075, 6.207], [6.521, 0.746, 1.411], [1.336, 1.161, 1.06], [3.09, 6.175, 4.355], [0.593, 5.713, 3.506], [10.111, 2.487, 7.418], [6.269, 6.772, 6.87], [3.784, 6.487, 9.18], [9.157, 5.03, 9.943], [1.286, 7.934, 6.456], [3.323, 2.044, 8.491], [1.312, 6.948, 9.363], [2.566, 9.284, 8.703], [3.957, 9.78, 5.898], [4.973, 7.887, 0.021], [7.163, 9.145, 4.865], [7.74, 1.4, 6.371], [8.426, 5.145, 2.08], [6.324, 5.722, 9.809], [9.677, 10.273, 1.164], [1.607, 0.597, 3.715], [9.194, 7.306, 6.258], [9.473, 2.363, 1.72], [7.441, 9.878, 9.954], [1.859, 0.565, 6.943], [4.462, 3.799, 10.126], [9.911, 8.97, 8.962], [1.542, 4.459, 8.705], [7.837, 9.791, 7.54], [3.979, 1.741, 5.164], [6.213, 6.305, 1.765], [10.494, 2.87, 4.459], [5.032, 7.755, 4.463], [8.697, 1.366, 9.582], [2.818, 6.407, 1.051], [3.38, 9.448, 3.36], [3.811, 4.729, 7.096], [9.352, 5.099, 4.841], [4.393, 4.404, 1.928]], "Si": [[8.33, 8.986, 8.883]], "Ta": [[2.197, 1.992, 4.82], [10.264, 1.15, 0.252], [10.598, 6.98, 4.99], [2.508, 0.005, 2.035], [10.445, 3.856, 6.059], [8.444, 10.459, 5.582]], "Zr": [[6.392, 4.542, 2.886], [3.798, 0.089, 7.704], [2.486, 5.136, 2.726], [4.91, 3.407, 8.198], [10.184, 8.407, 1.941], [4.874, 5.802, 5.58], [5.071, 2.28, 0.802]]}}, "structure_relaxed_by_dft": {"cubic_cell_side_angstrom": 10.618, "positions_angstrom": {"Hf": [[5.725, 9.736, 0.455], [7.864, 5.772, 6.201], [4.662, 5.687, 0.347], [0.514, 5.271, 10.342], [8.852, 3.325, 8.89], [5.184, 9.85, 4.229], [5.47, 7.431, 8.509], [0.727, 9.625, 7.734], [1.365, 2.336, 8.345], [9.912, 4.152, 2.886], [6.019, 2.458, 5.347], [7.054, 7.704, 3.248], [2.883, 8.143, 4.942], [7.812, 1.505, 2.649], [2.243, 6.16, 7.678], [6.945, 0.814, 8.533], [2.739, 8.135, 10.434], [7.935, 6.34, 0.355]], "O": [[9.006, 4.58, 7.296], [6.322, 4.178, 6.539], [0.846, 4.374, 1.495], [5.298, 9.439, 8.412], [6.886, 2.921, 8.828], [6.841, 5.957, 4.396], [5.422, 1.525, 7.202], [0.991, 8.202, 3.929], [1.456, 8.973, 1.242], [1.633, 3.095, 6.359], [5.332, 0.944, 9.849], [7.636, 7.514, 9.099], [3.876, 1.312, 2.124], [6.705, 3.137, 1.456], [2.349, 3.314, 3.653], [6.304, 0.902, 4.072], [8.922, 0.309, 3.818], [5.861, 9.137, 2.419], [0.054, 3.004, 9.953], [9.151, 7.671, 3.671], [5.071, 4.007, 4.362], [10.139, 6.848, 0.737], [0.811, 5.52, 6.208], [7.585, 3.109, 3.923], [3.65, 9.906, 0.543], [8.029, 8.07, 1.432], [0.634, 0.592, 9.21], [3.739, 7.217, 6.703], [10.11, 10.046, 6.181], [6.499, 0.733, 1.399], [1.361, 1.185, 1.053], [3.075, 6.161, 4.342], [0.574, 5.695, 3.509], [10.105, 2.474, 7.421], [6.257, 6.765, 6.834], [3.751, 6.465, 9.155], [9.143, 5.032, 9.931], [1.289, 7.92, 6.438], [3.332, 2.044, 8.472], [1.293, 6.959, 9.328], [2.572, 9.264, 8.668], [3.957, 9.735, 5.888], [4.94, 7.858, 0.005], [7.121, 9.125, 4.845], [7.751, 1.413, 6.344], [8.389, 5.148, 2.079], [6.281, 5.692, 9.752], [9.641, 10.265, 1.164], [1.589, 0.573, 3.711], [9.162, 7.282, 6.271], [9.452, 2.372, 1.709], [7.433, 9.863, 9.92], [1.859, 0.589, 6.887], [4.432, 3.783, 10.104], [9.889, 8.947, 8.925], [1.536, 4.466, 8.69], [7.814, 9.766, 7.502], [3.992, 1.675, 5.145], [6.179, 6.286, 1.739], [10.47, 2.84, 4.459], [5.02, 7.737, 4.438], [8.694, 1.369, 9.566], [2.758, 6.35, 1.017], [3.36, 9.405, 3.353], [3.825, 4.729, 7.08], [9.317, 5.076, 4.839], [4.375, 4.374, 1.925]], "Si": [[8.306, 8.958, 8.847]], "Ta": [[2.189, 1.928, 4.859], [10.249, 1.168, 0.254], [10.554, 6.967, 4.986], [2.494, 10.61, 2.026], [10.437, 3.839, 6.054], [8.419, 10.427, 5.559]], "Zr": [[6.372, 4.521, 2.869], [3.809, 0.099, 7.677], [2.456, 5.078, 2.733], [4.922, 3.42, 8.186], [10.138, 8.406, 1.957], [4.863, 5.794, 5.55], [5.047, 2.268, 0.811]]}}, "run_times": ["melt and quench on the learned potential PET-MAD-S 1.6 (with VASP's single points, to correct its pressure), 6 runs (99 to 102 atoms): 4,873 to 5,594 s each on 4 vCPUs (AMD EPYC).", "r²SCAN+rVV10 relaxation in VASP, 6 runs (99 to 102 atoms): 258 to 950 s each on 16 vCPUs (AMD EPYC, Intel Xeon).", "r²SCAN response to a field in VASP, 4 runs (99 to 101 atoms): 1,761 to 1,991 s each on 16 vCPUs (AMD EPYC).", "r²SCAN+rVV10 force constants in VASP, 4 runs (99 to 101 atoms): 506 to 802 s each on 16 vCPUs (AMD EPYC, Intel Xeon).", "r²SCAN+rVV10 elastic constants in VASP, 5 runs (99 to 102 atoms): 724 to 1,713 s each on 16 vCPUs (AMD EPYC, Intel Xeon).", "HSE06 levels in VASP, 4 runs (99 to 101 atoms): 210 to 270 s each on 16 vCPUs (AMD EPYC).", "r²SCAN optical spectrum in VASP, 4 runs (99 to 101 atoms): 507 to 864 s each on 16 vCPUs (AMD EPYC, Intel Xeon).", "r²SCAN+rVV10 elastic constants in VASP, with no result: 1,006 s on 16 vCPUs (AMD EPYC)."]}